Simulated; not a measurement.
{"formula": "YFe5", "space_group": "P6/mmm", "property": "surface energy and work function", "of": {"face": "(1 0 -1 1)", "terminations": ["half a plane of Fe, with Fe at 0.49 Å and Fe at 0.98 Å beneath it as cut", "half a plane of Fe, with YFe2 at 0.98 Å beneath it as cut"]}, "method": {"name": "r²SCAN on a slab", "program": "dft", "known_error": "In our r²SCAN tests on four faces of Fe and Ni, work functions were 0.25 to 1.0 eV too low, and Fe's mean surface energy matched measurement; other magnets' are untested."}, "notes": ["The slab was started in the crystal's magnetic order, and no other was tried at the face.", "The surface stress is rough: in our test on one face of a metal, it went from 0.8 to 1.9 N/m with the mesh and the thickness.", "The moments are sizes, for each element's outermost atoms, however deep those lie. Each is within a sphere whose radius is about 0.4 of its atom's shortest bond, so a change in that bond at the face changes the value by that alone.", "The cut leaves half of one plane on each side, and a face that ends in a whole plane can have very different values.", "The cut breaks 31.2 Fe–Fe (2.46 to 2.96 Å) and 27.9 Y–Fe (2.96 to 3.23 Å) bonds per nm², for the two new faces together.", "The slab's two sides differ, so its energy and stress are their means, and any pair of numbers is in the order of the terminations.", "The slab is bare and stoichiometric. A learned potential (PET-OMat) chose its cut and starting positions, from which r²SCAN relaxed it, with its middle held. A reconstruction may have been missed, and no other thickness was tried.", "The remaining notes are on the crystal's structure and ground state.", "r²SCAN puts the magnetic metals Cr, Fe and Co too low in energy beside many of their compounds, so one that has been made can seem unstable, most of all where that element is among its competing phases.", "r²SCAN can give a metal moments that are too large, or that the real one lacks, and can choose the wrong order."], "values": {"mean_surface_energy_J_per_m2": 2.03, "work_function_eV": [3.79, 3.68], "mean_tensile_surface_stress_averaged_over_directions_N_per_m": 1.3, "outer_atoms_move_out_from_slab_middle_A": [{"Fe": -0.13}, {"Fe": -0.16}], "moment_within_spheres_of_topmost_atoms_μB": [{"Fe": 2.99, "Y": 0.35}, {"Fe": 2.9, "Y": 0.34}], "their_moment_within_spheres_in_the_crystal_μB": [{"Fe": 2.69, "Y": 0.37}, {"Fe": 2.69, "Y": 0.37}]}, "structure": {"cell": {"a": 5.132, "c": 3.929}, "sites": [["Y", "1a", 0, 0, 0], ["Fe", "2c", "1/3", "2/3", 0], ["Fe", "3g", 0.5, 0, 0.5]], "relaxed_in": "r²SCAN", "starting_structure": "a calculated one from the Materials Project", "slab": {"atoms": 48, "thickness_A": 11.8, "surface_cell": {"a": 6.46, "b": 9.72, "gamma": 75.8}}}, "ground_state": {"method": "r²SCAN", "program": "dft", "energy_above_hull_meV_per_atom": 21, "magnetic_order": "ferromagnetic"}, "notes_on_the_results": {"notes": ["Another cut of this face gives 2.04 J/m², as the mean of its two sides.", "Another cut of this face gives 2.05 J/m²."]}, "run_times": {"this_property": ["The learned potential PET-OMat, first guess at the structure, which DFT may not use (6 atoms): 11 s on 4 vCPUs (Intel Xeon).", "The learned potential PET-OMat, screening and relaxations of candidate slabs, 3 runs (at most 96 atoms): from 38 s (1 face) to 2.3 min (12 faces) on 16 vCPUs (Intel Xeon), summing to 3.6 min.", "r²SCAN relaxation in a fixed cell, 5 runs (spin-polarised, cell with vacuum): from 29 s (18 atoms, 64 k-points, 4 steps) to 6.3 min (48 atoms, 24 k-points, 6 steps) on 16 vCPUs (AMD EPYC), summing to 12 min.", "r²SCAN single point, 7 runs (spin-polarised): from 23 s (6 atoms, 2,783 k-points) to 6.5 min (48 atoms, 54 k-points, cell with vacuum) on 16 vCPUs (AMD EPYC), summing to 17 min.", "r²SCAN single point, 2 runs (6 atoms, spin-polarised): 17 s (2,057 k-points) and 76 s (2,310 k-points) on 4 vCPUs (AMD EPYC).", "Together these used 8.9 vCPU-hours.", "These runs were for 5 cuts of its faces together."]}}